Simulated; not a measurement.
{"formula": "CsCoSbCl6", "space_group": "P312", "property": "effective masses", "method": {"name": "r²SCAN+U+rVV10 without spin–orbit coupling or phonons, as the bare bands' conductivity masses, averaged over each edge's carriers at 300 K", "program": "The DFT code and BoltzTraP2 26.3.1"}, "notes": ["A carrier's mass is the harmonic mean over directions.", "The distance to the next band is the least at one k-point, among the states within 0.1 eV of the edge.", "A density-of-states mass is that of one band with both spins which would hold as many carriers.", "Spin–orbit coupling on its heavy atoms can change the masses markedly.", "The moments are held in their order, which a real crystal may have lost at 300 K. Another order, even of nearly the same energy, can halve or double a heavy mass.", "Values are capped at 50 mₑ. A heavier mass is only rough, and the interpolation's noise can make it far too light.", "These masses can depend strongly on the U, and with the same U two codes differed by a quarter in one of our tests. Real carriers in such a crystal may hop as small polarons, which are left out.", "Coordinates of k are in the reciprocal axes of the conventional cell.", "The remaining notes are on the crystal's structure and ground state.", "In our tests on five chlorides and bromides, the gap in r²SCAN with a U was up to 1.5 eV too narrow.", "r²SCAN+U+rVV10 can choose the wrong magnetic order, or give one to a crystal that really has none."], "caution": "Some of these results are doubtful; see the notes after them.", "structure": {"cell": {"a": 6.618, "c": 7.747}, "sites": [["Cs", "1a", 0, 0, 0], ["Co", "1d", "1/3", "2/3", 0.5], ["Sb", "1f", "2/3", "1/3", 0.5], ["Cl", "6l", 0.0229, 0.3743, 0.6858]], "relaxed_in": "r²SCAN+U+rVV10 (U = 2.3 eV on Co)", "starting_structure": "a calculated one from the Alexandria database"}, "values": {"electron_mass_mₑ": 29, "electron_masses_by_direction_mₑ": {"in the ab plane": 20, "along c": "over 50"}, "electron_density_of_states_mass_mₑ": 13, "effective_density_of_conduction_states_at_300_K_per_cm3": 1.2e+21, "conduction_bottom_at": "near k = (0.67, −0.33, 0.14)", "distance_to_the_next_conduction_band_of_its_spin_eV": 0.6, "distance_to_the_conduction_bottom_of_the_other_spin_eV": 0.99, "hole_mass_mₑ": 14, "hole_masses_by_direction_mₑ": {"in the ab plane": 10, "along c": "over 50"}, "hole_density_of_states_mass_mₑ": 13, "effective_density_of_valence_states_at_300_K_per_cm3": 1.2e+21, "valence_top_at": "near k = (0.67, −0.33, 0.33)", "distance_to_the_next_valence_band_of_its_spin_eV": 0.86, "distance_to_the_valence_top_of_the_other_spin_eV": 0.08}, "ground_state": {"method": "r²SCAN+U+rVV10", "program": "dft", "energy_above_hull_meV_per_atom": 72, "magnetic_order": "ferromagnetic", "kind_of_order_is_decided_in_this_method": false}, "notes_on_the_results": {"notes": ["The conduction band comes within 0.02 eV of its bottom at a point near k = (0.67, −0.33, 0.33) too.", "Electrons, whose edge lies at a point near k = (0.67, −0.33, 0.14): 19.7 mₑ in the ab plane and 300 along c, with a harmonic mean of 28.7. Their band comes within 0.02 eV of that edge at a point near k = (0.67, −0.33, 0.33), where the gap counts as direct. Their density-of-states mass, that of one band with both spins which would hold as many carriers as all their valleys do, is 12.8 mₑ. At the edge's own wavevector, the next band of its spin lies 0.66 eV higher. Among the states within 0.1 eV of the edge, that vertical distance falls to about 0.60 eV. The other spin's edge lies about 0.99 eV higher.", "Holes, whose edge lies at a point near k = (0.67, −0.33, 0.33): 10.0 mₑ in the ab plane and 69 along c, with a harmonic mean of 14.0. Their density-of-states mass, that of one band with both spins which would hold as many carriers as all their valleys do, is 13.0 mₑ. At the edge's own wavevector, the next band of its spin lies 1.00 eV lower. Among the states within 0.1 eV of the edge, that vertical distance falls to about 0.86 eV. The other spin's edge lies about 0.08 eV lower.", "The remaining notes are on the crystal's structure and ground state.", "The magnetic order is undecided, since the lowest states are too close to rank with confidence."], "on_the_method": {"known_error": "We have no test on magnets or on bands as narrow as its electrons' and holes', whose masses depend strongly on the functional and the U, and whose real carriers often hop as small polarons."}}, "run_times": {"this_property": ["r²SCAN+U+rVV10 single point with band energies, 4 runs (9 atoms, 150 k-points, spin-polarised): from 38 s (bands at 33 k-points) to 73 s (bands at 320 k-points) on 16 vCPUs (Intel Xeon), summing to 3.8 min.", "r²SCAN+U+rVV10 single point with band energies (9 atoms, 150 k-points, bands at 1 k-point, spin-polarised): 53 s on 4 vCPUs (Intel Xeon).", "BoltzTraP2, band interpolation and Boltzmann transport (9 atoms, 3 bands, 167 irreducible k-points): 4 s on 4 vCPUs (AMD EPYC).", "Together these used 64 vCPU-minutes."]}}